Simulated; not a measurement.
{"subject": "A step of wet etching: the Si–Si bond of SiH₃–SiH₃, attacked in water by peracetic acid, as an oxidant, with 3 further water molecules", "context": "The cluster is a free molecule that stands for one site of silicon, with no lattice to hold it. The etchant is met in mixtures of HF, H₂O₂ and acetic acid. Clusters and etchants are crossed systematically, so this needn't be a workable etch, and one step's rate isn't a film's etch rate.", "cluster_smiles": "[SiH3:1][SiH3:2]", "etchant_smiles": "[OH:3][O:4]C(C)=O", "numbered_atoms": "1 is the centre, 2 leaves it, and 3 or an atom like it attacks, and parts from 4. Protons on N, O, S and halogens are free to move, so the names are of the starting forms.", "total_charge": 0, "method": {"search": "A learned potential (OrbMol-v2), with a correction for the solvent that we fitted to DFT, searched at random for the complexes, intermediates and saddles, with protons passing directly or by way of the other molecules. It kept only paths on which the named etchant breaks the named bond, though a water may bind the centre too, and which leave the cluster's other bonds whole. So an attack by another of the molecules, on another bond or on a capping group may be faster. Most of that search ran on a quicker network that we taught to copy the potential, which then refined the lowest. All structures are closed shells, so no path by way of radicals, or of the solid's own electrons and holes, was searched.", "structures_and_vibrations": "B3LYP-D4 in PySCF, in a C-PCM continuum of water with SMD's radii (but at least 2 Å for metals), then converged the lowest candidates, followed each saddle downhill to both its ends by relaxations in short steps, and gave the vibrations, by differences of its forces. Its basis is def2-SVP on H to F, and def2-TZVP on heavier atoms without the main groups' f functions, with diffuse functions on N, chalcogens and halogens. Every structure, vibration and energy here is from DFT or beyond. ", "energies": "Final energies are single points by PySCF, in the def2-TZVPD basis with density fitting, in SMD's continuum of water at 25 °C, with SMD18's radii for Br and I and at least 2 Å for each metal. Elements past Kr have def2's scalar-relativistic core potentials, and there is no other relativity, no spin–orbit coupling and no counterpoise correction. The second continuum is C-PCM, with 1.2 times the van der Waals radii (1.32 Å for H, and at least 2.4 Å for metals) and no surface tensions. The values in a vacuum are on the same structures. There most ions with two or more negative charges don't bind their last electrons, which only the basis holds in. CCSD(T) is a composite estimate of its basis limit in a vacuum, with ωB97M-V's solvation energy added: Hartree–Fock in quadruple zeta, MP2's correlation extrapolated from triple and quadruple zeta (both by PySCF), and Psi4's DLPNO-CCSD(T) less its local MP2 in triple zeta, with its normal cut-offs, but for a tight one on pairs and looser ones on triples. The bases are jun-cc-pV(n+d)Z for H, B to F and Al to Cl, cc-pwCVnZ for the d block, and aug-cc-pwCVnZ less its highest diffuse shell for the heavier p block, with core potentials from Cu on. The d block's outer cores and the heavier p block's d shells are correlated, and other cores are frozen. On 14 small reactions of ours, the local approximation was 0.014 eV (0.6% of their mean size) from canonical CCSD(T) on average, and at most 0.04 eV (3%), and bound every complex a little too weakly.", "charges_and_bond_orders": "Charges, Wiberg's bond orders (both in intrinsic atomic orbitals) and frontier levels are ωB97M-V's in SMD. Atoms are numbered by their lines in that point's own structure, and angles are in degrees.", "free_energies": "A free energy adds to each method's energy the zero-point and thermal terms of a rigid rotor and harmonic oscillator, with Grimme's free-rotor entropy for soft modes, at 1 mol/L. Each state is the lowest arrangement that was found for it, with no symmetry number or entropy of conformers, so values are for one bond. Changes of conformer and of hydrogen bonds, the moves of protons away from an intermediate's centre or within the reactants' and products' complexes, and a metal's uptake of water are all taken to be fast.", "barriers_and_rates": "The barrier is the largest rise in free energy along the path, from the separate reactants, their complex, or any intermediate that is reached before that rise's top. B3LYP-D4, with estimated thermal terms, judges which minima off the path are so reached. But where such a minimum seemed deep enough to raise the barrier, and its way in lay within about 30 kJ/mol of that top, ωB97M-V at 25 °C settles it for all methods. Every method's barrier is along the path that is lowest by ωB97M-V, which needn't be its own lowest. Rates are Eyring's, with no tunnelling or recrossing. The continuum is that of pure water at 25 °C at every temperature, which is a rough stand-in for a hot or concentrated bath, and its own entropy is counted in the energy. Bringing molecules together costs a gas's entropy here, so a barrier from the separate reactants probably grows too fast with temperature, by roughly 15 kJ/mol in 100 K, and these rates give no reliable activation energy."}, "known_errors": "These calculations missed their check against measurements, in every method. On 31 measured rates of molecules in water, ωB97M-V's barriers are 13 kJ/mol (17%) off on average, which is over a hundredfold in rate. It orders 49 of 53 clearly different pairs of molecules' rates rightly, but its differences are about as far off as the measured ones are large. Against 19 etch rates of Si, Ge and their compounds, each taken as one site's barrier, it's 27 kJ/mol (30%) off, and orders only 16 of 21 clear pairs rightly, so it doesn't predict selectivities. Its 22 activation energies are 30 kJ/mol (51%) too low on average. No molecule tested an oxidation, fluoride's attack on Si, or any bond of Si or Ge but Si–O, and nothing tested HfO₂, ZrO₂, a low-k film or any III–V compound but AlN. For Si–Si and Si–H bonds, ωB97M-V's barriers are 4 kJ/mol (5%) off on average against five etch rates of silicon, in baths with no oxidant. In our oxidations by peroxides, ωB97M-V is on average 14 kJ/mol (about 12% of the barrier) above CCSD(T) at 100 highest saddles whose O–O is over 1.7 Å, by up to 49, but on average level with it at 292 shorter ones. So a barrier with a long O–O is probably too high, and its choice between two mechanisms with unlike O–O lengths is unreliable. The products' complex is the lowest oxidised form that was found, which may lie further steps beyond the last saddle. In our own tests, three new searches in place of the one, with an earlier and less thorough way of following them up, moved 102 barriers by 4 kJ/mol (6%) on average, 13 of them by over 10, and by at most 26. Converging and vibrating the structures again in a triple-zeta basis on every atom moved 21 smaller cases' barriers by 1.2 kJ/mol (1.4%) on average, and by at most 4. The forces leave out the grid's response. Adding it, on a finer grid, moved 34 structures' free energies by 0.3 kJ/mol on average (0.4% of a typical barrier), and by at most 3.", "separate_reactants": {"about": "The zero of every level is the cluster alone at 1 mol/L, and the etchant together with its waters at 1 mol/L, each in the continuum.", "cluster": {"centre": "Si1", "centre's_charge": 0.39, "centre's_neighbours": [{"atoms": "Si1–Si2", "group": "SiH₃, which leaves", "length_ang": 2.348, "bond_order": 1.01, "charge": 0.39}, {"atoms": "Si1–H3", "group": "H", "length_ang": 1.487, "bond_order": 0.96, "charge": -0.13, "angle_from_the_leaving_atom": 110}, {"atoms": "Si1–H4", "group": "H", "length_ang": 1.487, "bond_order": 0.96, "charge": -0.13, "angle_from_the_leaving_atom": 110}, {"atoms": "Si1–H5", "group": "H", "length_ang": 1.487, "bond_order": 0.96, "charge": -0.13, "angle_from_the_leaving_atom": 110}], "highest_filled_eV": -10.248, "lowest_empty_eV": 1.155}, "etchant_with_its_waters": {"molecules": "C₂H₄O₃ + 3 H₂O", "highest_filled_eV": -11.032}}, "mechanism": "oxidation in one step", "lowest_path_found": [{"point": "the reactants' complex", "molecules": "C₂H₄O₃ + Si₂H₆ + 3 H₂O", "free_energy_at_25_C_kJ_per_mol": {"ωB97M-V": 23.6, "PBE0-D3(BJ)": 22.6, "r²SCAN-D4": 24.1, "LC-ωPBE-D3(BJ)": 22.0, "CCSD(T)": 26.3, "ωB97M-V in C-PCM": 32.4}, "energy_without_thermal_terms_by_ωB97M-V_kJ_per_mol": -23.8, "centre": "Si1", "centre's_charge": 0.38, "centre's_neighbours": [{"atoms": "Si1–Si2", "group": "SiH₃, which leaves", "length_ang": 2.347, "bond_order": 1.01, "charge": 0.39}, {"atoms": "Si1–H11", "group": "H", "length_ang": 1.487, "bond_order": 0.97, "charge": -0.13, "angle_from_the_leaving_atom": 110}, {"atoms": "Si1–H12", "group": "H", "length_ang": 1.484, "bond_order": 0.96, "charge": -0.13, "angle_from_the_leaving_atom": 111}, {"atoms": "Si1–H13", "group": "H", "length_ang": 1.487, "bond_order": 0.96, "charge": -0.12, "angle_from_the_leaving_atom": 110}]}, {"point": "saddle 1", "what": "Between the two ends of its descents, Si1–O3 forms, Si2–O3 forms, Si1–Si2 breaks, O3–O4 breaks and H21 moves from O3 to O8.", "unstable_mode_per_cm": "519i", "that_mode_mostly_changes": ["O3–O4", "Si1–O3", "Si2–O3"], "free_energy_at_25_C_kJ_per_mol": {"ωB97M-V": 117.0, "PBE0-D3(BJ)": 103.9, "r²SCAN-D4": 75.4, "LC-ωPBE-D3(BJ)": 135.6, "CCSD(T)": 115.1, "ωB97M-V in C-PCM": 133.7}, "energy_without_thermal_terms_by_ωB97M-V_kJ_per_mol": 67.5, "centre": "Si1", "centre's_charge": 0.34, "centre's_neighbours": [{"atoms": "Si1–Si2", "group": "SiH₃(O), which leaves", "length_ang": 2.431, "bond_order": 0.78, "charge": 0.61}, {"atoms": "Si1–O3", "group": "O(O)(Si)", "length_ang": 2.619, "bond_order": 0.15, "charge": -0.54, "hydrogen_bonds_accepted": 1, "angle_from_the_leaving_atom": 43}, {"atoms": "Si1–H11", "group": "H", "length_ang": 1.492, "bond_order": 0.95, "charge": -0.15, "angle_from_the_leaving_atom": 105}, {"atoms": "Si1–H12", "group": "H", "length_ang": 1.492, "bond_order": 0.95, "charge": -0.14, "angle_from_the_leaving_atom": 104}, {"atoms": "Si1–H13", "group": "H", "length_ang": 1.488, "bond_order": 0.94, "charge": -0.15, "angle_from_the_leaving_atom": 126}], "other_changing_bonds": [{"atoms": "Si2–O3", "length_ang": 1.852, "bond_order": 0.41}, {"atoms": "O3–O4", "length_ang": 1.616, "bond_order": 0.76}, {"atoms": "O3–H21", "length_ang": 1.55, "bond_order": 0.17}, {"atoms": "O8–H21", "length_ang": 1.027, "bond_order": 0.66}], "other_imaginary_modes_counted_as_real_per_cm": ["80i"]}, {"point": "the products' complex", "molecules": "C₂H₄O₂ + Si₂H₆O + 3 H₂O", "free_energy_at_25_C_kJ_per_mol": {"ωB97M-V": -482.7, "PBE0-D3(BJ)": -456.5, "r²SCAN-D4": -463.8, "LC-ωPBE-D3(BJ)": -473.7, "CCSD(T)": -486.6, "ωB97M-V in C-PCM": -477.1}, "energy_without_thermal_terms_by_ωB97M-V_kJ_per_mol": -539.8, "centre": "Si1", "centre's_charge": 1.01, "centre's_neighbours": [{"atoms": "Si1–Si2", "group": "SiH₃(O), which leaves", "length_ang": 3.121, "bond_order": 0, "charge": 1.02}, {"atoms": "Si1–O3", "group": "O(Si)", "length_ang": 1.659, "bond_order": 0.71, "charge": -1.01, "hydrogen_bonds_accepted": 1}, {"atoms": "Si1–H11", "group": "H", "length_ang": 1.477, "bond_order": 0.93, "charge": -0.16}, {"atoms": "Si1–H12", "group": "H", "length_ang": 1.481, "bond_order": 0.92, "charge": -0.17}, {"atoms": "Si1–H13", "group": "H", "length_ang": 1.483, "bond_order": 0.91, "charge": -0.17}]}], "barrier": {"at_25_C_kJ_per_mol": {"ωB97M-V": 117.0, "PBE0-D3(BJ)": 103.9, "r²SCAN-D4": 75.4, "LC-ωPBE-D3(BJ)": 135.6, "CCSD(T)": 115.1, "ωB97M-V in C-PCM": 133.7}, "range_over_the_methods_kJ_per_mol": 60.2, "that_range_as_percent_of_ωB97M-V's_barrier": 51, "by_ωB97M-V_it_runs": "from the separate reactants to saddle 1", "its_parts_by_ωB97M-V_kJ_per_mol": {"energy_in_a_vacuum": 123.4, "the_continuum": -55.9, "zero_point_energy": 1.7, "thermal_enthalpy": 0.0, "minus_T_times_entropy": 47.9}, "the_same_rise_by_the_structures'_B3LYP-D4_kJ_per_mol": 107.1}, "rates": [{"celsius": 25, "barrier_by_ωB97M-V_kJ_per_mol": 117.0, "log10_of_the_rate_per_second_with_1_mol_per_L_of_etchant": {"ωB97M-V": -7.7, "PBE0-D3(BJ)": -5.4, "r²SCAN-D4": -0.4, "LC-ωPBE-D3(BJ)": -11.0, "CCSD(T)": -7.4, "ωB97M-V in C-PCM": -10.6}, "log10_of_the_dilute_rate_constant_from_the_separate_reactants_by_ωB97M-V_L_per_mol_s": -7.7}, {"celsius": 80, "barrier_by_ωB97M-V_kJ_per_mol": 126.3, "log10_of_the_rate_per_second_with_1_mol_per_L_of_etchant": {"ωB97M-V": -5.8, "PBE0-D3(BJ)": -3.9, "r²SCAN-D4": 0.3, "LC-ωPBE-D3(BJ)": -8.6, "CCSD(T)": -5.5, "ωB97M-V in C-PCM": -8.3}}], "net_reaction": {"about": "That bond's reaction with the neutral reagent, between separate molecules in the continuum with no explicit water, each at 1 mol/L but for water, which is pure. The path's own products may differ from these, as by taking up water. Against eight measured equilibria, ωB97M-V's net reactions are 28 kJ/mol (109%) too favourable for the four in which HF replaces a borate's OH, and 6 (47%) off on average for the rest.", "smiles": "CC(=O)OO + [SiH3][SiH3] >> CC(=O)O + [SiH3]O[SiH3]", "free_energy_at_25_C_kJ_per_mol": {"ωB97M-V": -506.0, "PBE0-D3(BJ)": -476.6, "r²SCAN-D4": -483.1, "LC-ωPBE-D3(BJ)": -495.3, "CCSD(T)": -512.7, "ωB97M-V in C-PCM": -506.3}, "energy_without_thermal_terms_by_ωB97M-V_kJ_per_mol": -512.0}, "other_saddles_or_held_points": {"about": "These are the structures' own B3LYP-D4 energies, with no thermal terms, above the reactants' complex. None is on the paths above.", "list": [{"between": ["the reactants' complex", "an adduct"], "is_a_saddle": false, "energy_kJ_per_mol": 83.5, "changing_bonds_ang": ["Si–O 1.95"]}, {"between": ["the products' complex", "an adduct"], "is_a_saddle": true, "energy_kJ_per_mol": 85.2, "changing_bonds_ang": ["Si–Si 2.42", "Si–O 1.85", "Si–O 2.62", "O–O 1.59", "O–H 1.54", "O–H 1.03"]}]}, "starts_in_the_search": 7185, "series": ["Si–SiH₃, with H or SiH₃ on the centre, in which what changes is the number of SiH₃ groups on the centre", "Si–SiH₃, with H or OH on the centre, in which what changes is the number of OH groups on the centre", "Si–SiH₃, with H or F on the centre, in which what changes is the number of F groups on the centre", "MH₃–M′H₃, in which what changes is the elements M and M′", "Si–SiH₃, with H or NH₂ on the centre, in which what changes is the number of NH₂ groups on the centre", "SiH₃–SiH₃ with each etchant"], "structures_ang": {"the separate cluster": ["Si 0.959 0.636 -0.232", "Si -0.959 -0.636 0.233", "H 0.786 1.385 -1.506", "H 1.211 1.614 0.860", "H 2.148 -0.247 -0.360", "H -1.225 -1.594 -0.873", "H -0.777 -1.407 1.492", "H -2.143 0.249 0.387"], "the reactants' complex": ["Si 1.407 -0.347 1.916", "Si -0.662 0.532 2.593", "O -0.008 -0.081 -2.782", "O 0.787 0.977 -2.243", "C 0.150 1.691 -1.290", "C 1.000 2.834 -0.827", "O -0.966 1.432 -0.887", "O 1.058 -2.199 -1.695", "O -0.987 -2.902 -0.071", "O -2.574 -0.856 -0.931", "H 1.442 -1.816 2.150", "H 1.659 -0.094 0.476", "H 2.503 0.280 2.702", "H -0.837 0.305 4.053", "H -0.719 1.994 2.339", "H -1.784 -0.129 1.881", "H 0.425 -0.899 -2.360", "H 2.018 2.781 -1.230", "H 1.020 2.829 0.272", "H 0.520 3.770 -1.156", "H 0.383 -2.492 -1.027", "H 1.840 -1.950 -1.178", "H -0.848 -2.830 0.885", "H -1.603 -2.161 -0.304", "H -3.244 -0.595 -0.282", "H -1.981 -0.076 -1.003"], "saddle 1": ["Si -0.629 3.078 -1.038", "Si -0.655 2.460 1.312", "O 0.030 0.996 0.407", "O 0.509 -0.251 1.317", "C 1.518 -0.912 0.788", "C 1.920 -2.090 1.641", "O 2.058 -0.638 -0.280", "O -1.384 -0.541 -1.088", "O 0.604 -1.004 -2.633", "O -1.713 -2.657 0.355", "H -1.990 3.624 -1.316", "H 0.324 4.225 -1.095", "H -0.286 2.172 -2.167", "H -1.203 3.885 1.548", "H 0.540 2.570 2.200", "H -1.786 1.714 1.938", "H -1.529 -1.391 -0.540", "H 3.012 -2.203 1.607", "H 1.571 -1.992 2.676", "H 1.464 -2.991 1.195", "H -0.910 0.129 -0.470", "H -0.672 -0.757 -1.796", "H 0.729 -0.308 -3.298", "H 1.260 -0.813 -1.927", "H -1.898 -3.457 -0.163", "H -0.886 -2.850 0.827"], "the products' complex": ["Si -1.945 -1.805 0.140", "Si -0.852 0.124 2.337", "O -1.423 -0.411 0.875", "O 1.075 -1.052 -1.370", "C 1.760 -0.637 -0.323", "C 2.399 -1.750 0.456", "O 1.858 0.548 -0.009", "O -0.203 0.675 -2.822", "O -1.772 1.856 -0.933", "O 0.644 3.020 -0.350", "H -2.119 -1.510 -1.297", "H -0.950 -2.883 0.341", "H -3.240 -2.212 0.735", "H 0.357 -0.644 2.711", "H -1.898 -0.064 3.371", "H -0.534 1.559 2.191", "H -1.787 1.114 -0.300", "H 2.990 -1.351 1.288", "H 1.610 -2.414 0.842", "H 3.036 -2.351 -0.211", "H 0.629 -0.299 -1.893", "H 0.358 1.384 -3.173", "H -0.995 2.394 -0.644", "H -0.842 1.128 -2.211", "H 1.092 2.147 -0.273", "H 0.752 3.434 0.520"]}, "run_times": ["search by a learned potential (OrbMol-v2) plus a model of solvation (26 atoms): 607 s on 32 vCPUs (Intel Xeon).", "convergence of saddles, with the descents to their ends, by B3LYP-D4 in C-PCM water, in PySCF, 4 runs (26 atoms): 393 to 1,019 s each on 8 vCPUs (AMD EPYC, Intel Xeon).", "relaxation of the lowest candidates by B3LYP-D4 in C-PCM water, in PySCF, 4 runs (26 atoms): 171 to 628 s each on 8 vCPUs (AMD EPYC, Intel Xeon).", "vibrations by B3LYP-D4 in C-PCM water, in PySCF, 4 runs (18 to 26 atoms): 214 to 705 s each on 16 vCPUs (AMD EPYC, Intel Xeon).", "def2-TZVPD single points in PySCF, in four functionals in SMD water, and in ωB97M-V also in C-PCM and a vacuum, 10 runs (8 to 26 atoms): 44 to 994 s each on 4 vCPUs (AMD EPYC, Intel Xeon).", "search by a learned potential (OrbMol-v2) plus a model of solvation, 3 runs (18 to 26 atoms): 284 to 634 s each on 16 vCPUs (AMD EPYC).", "relaxed scan of a bond by B3LYP-D4 in C-PCM water, in PySCF (26 atoms): 261 s on 8 vCPUs (Intel Xeon).", "search by a learned potential (OrbMol-v2) plus a model of solvation, 4 runs (8 to 9 atoms): 21 to 279 s each on 4 vCPUs (AMD EPYC, Intel Xeon).", "relaxation of the lowest candidates by B3LYP-D4 in C-PCM water, in PySCF, 5 runs (8 to 18 atoms): 16 to 246 s each on 4 vCPUs (AMD EPYC).", "vibrations by B3LYP-D4 in C-PCM water, in PySCF, 4 runs (8 to 9 atoms): 44 to 81 s each on 4 vCPUs (AMD EPYC)."]}